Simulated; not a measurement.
{"material": "monolayer arsenene on NbS₂", "family": "contacts to monolayer semiconductors", "design": {"channel": "arsenene", "contact": "NbS2", "face": null}, "system": "monolayer arsenene on NbS₂", "channel": "arsenene", "contact": "NbS₂", "contact_structure": "2H", "contact_face": "(0001)", "method": "One unstrained sheet on a slab of the contact, relaxed in r²SCAN+rVV10 by our DFT code, with 0.1 eV of Gaussian smearing, from a structure that the learned potential PET-MAD had chosen and relaxed. The free sheet's HSE06 band edges, with spin–orbit shifts from r²SCAN in VASP, are placed by the electrostatic potential at the sheet's innermost atoms. The values are the cells' weighted mean.", "check_against_measurements": {"summary": "Against published spectra of 18 monolayers on clean conductors (such as those of Bruix et al.), hole barriers were 0.20 eV off (root mean square, and 0.64 at worst), and the change from one channel to another 0.13 eV off, while three monolayer transistors' electron barriers (Xing et al. and Liu et al.) were 0.16 to 0.63 eV under the calculated ones. The change from one contact to another is much less sure: in those spectra it was 0.23 eV off, no better than predicting no change (0.20), and in devices, mostly of thicker flakes that were calculated as one sheet, it was 0.34 eV off against 0.42, a gain that rests on one laboratory's series, with only 5 of 14 large calculated changes measured at half their size or more. One more measured contact gave no result, as its relaxation didn't settle. A later comparison, with one spectrum each of MoSSe, WSSe, PtTe₂, phosphorene, arsenene and PbI₂ (such as that of Sakano et al.), was worse: their hole barriers were 0.38 eV off (0.73 for phosphorene), and a change of channel 0.41 eV, against 0.73 for predicting none. Beyond those, only the dichalcogenides of Mo and W, PtSe₂, InSe and GaSe were compared. The other properties, the metallic compounds and most of the other contacts weren't.", "properties": {"electron barrier": {"bar": "missed, with an error of 0.23 eV in a change of contact in spectra, against 0.20 for predicting no change, though it met the bar in devices and, over all the spectra, for a change of channel", "least_change_taken_as_resolved": "0.45 eV"}, "hole barrier": {"bar": "missed, with an error of 0.23 eV in a change of contact in spectra, against 0.20 for predicting no change, though it met the bar in devices and, over all the spectra, for a change of channel", "least_change_taken_as_resolved": "0.45 eV"}}, "failed": {"a barrier's change between two contacts, against spectra": "an error in a change of 0.23 eV, against a bar of 0.40 and 0.20 for predicting no change, though it beat that against devices"}}, "limits": "This is an ideal, clean and static contact to an undoped sheet, unlike a metal that is evaporated straight onto one. The free sheet's edges are moved rigidly, which leaves out the contact's screening of the gap and the mixing of their states. Barriers read from transistors can be far lower. Only pure Fe, Co and Ni have spin, and no charge density wave is looked for, though a contact's free top layer can relax into one. The sheet can shift one thin slab's work function by up to about 0.3 eV.", "definitions": "The electron barrier is the sheet's conduction edge less the Fermi level, and the hole barrier the Fermi level less its valence edge. The spacing is between the two facing planes of atoms. The work of separation parts the two without letting either relax.", "free_sheet": {"structure": "buckled honeycomb", "lattice_A": [3.559, 3.559], "ionisation_energy_eV": 5.683, "electron_affinity_eV": 3.578}, "values": {"electron_barrier_eV": 1.882, "hole_barrier_eV": 0.223, "work_function_of_slab_underside_eV": 6.268, "vacuum_level_change_on_adding_sheet_eV": -0.818, "rigid_work_of_separation_J_per_m2": 0.299, "spacing_between_outer_planes_A": 3.218}, "cells": [{"contact_thickness": "2 layers", "contact_strains": [0.0364, -0.0405], "area_A2": 153.61, "weight": 1, "values": {"electron_barrier_eV": 1.882, "hole_barrier_eV": 0.223, "work_function_of_slab_underside_eV": 6.268, "vacuum_level_change_on_adding_sheet_eV": -0.818, "rigid_work_of_separation_J_per_m2": 0.299, "spacing_between_outer_planes_A": 3.218}, "largest_force_eV_per_A": 0.024, "structure_from_learned_potential": {"cell_A": [[-10.678, -6.165, 0.0], [3.559, -12.33, 0.0], [0.0, 0.0, 28.019]], "symbols": ["As", "As", "As", "As", "As", "As", "As", "As", "As", "As", "As", "As", "As", "As", "As", "As", "As", "As", "As", "As", "As", "As", "As", "As", "As", "As", "As", "As", "S", "S", "S", "S", "S", "S", "S", "S", "S", "S", "S", "S", "S", "S", "S", "S", "Nb", "Nb", "Nb", "Nb", "Nb", "Nb", "Nb", "Nb", "Nb", "Nb", "Nb", "Nb", "Nb", "Nb", "Nb", "Nb", "S", "S", "S", "S", "S", "S", "S", "S", "S", "S", "S", "S", "S", "S", "S", "S", "S", "S", "S", "S", "S", "S", "S", "S", "S", "S", "S", "S", "S", "S", "S", "S", "Nb", "Nb", "Nb", "Nb", "Nb", "Nb", "Nb", "Nb", "Nb", "Nb", "Nb", "Nb", "Nb", "Nb", "Nb", "Nb", "S", "S", "S", "S", "S", "S", "S", "S", "S", "S", "S", "S", "S", "S", "S", "S"], "positions_A": [[-12.622, -27.307, 19.507], [-10.85, -26.333, 20.926], [-14.418, -24.261, 19.569], [-12.627, -23.245, 20.942], [-16.216, -21.211, 19.447], [-14.432, -20.162, 20.812], [-10.844, -24.273, 19.554], [-9.06, -23.274, 20.958], [-12.606, -21.229, 19.512], [-10.878, -20.184, 20.956], [-14.4, -18.108, 19.427], [-12.675, -17.087, 20.883], [-7.299, -24.262, 19.522], [-5.486, -23.257, 20.876], [-9.046, -21.197, 19.619], [-7.282, -20.16, 21.019], [-10.854, -18.13, 19.572], [-9.106, -17.05, 20.965], [-12.644, -15.014, 19.517], [-10.866, -13.99, 20.906], [-5.506, -21.142, 19.585], [-3.706, -20.152, 20.954], [-7.32, -18.108, 19.621], [-5.517, -17.033, 20.934], [-9.118, -15.033, 19.51], [-7.298, -13.967, 20.812], [-7.299, -11.913, 19.416], [-5.512, -10.922, 20.808], [-7.228, -6.885, 16.291], [-4.776, -4.546, 16.304], [-2.336, -2.223, 16.267], [0.129, 0.053, 16.263], [-6.355, -9.954, 16.316], [-3.891, -7.63, 16.308], [-1.459, -5.315, 16.286], [0.98, -3.02, 16.269], [-5.448, -13.032, 16.343], [-2.985, -10.696, 16.32], [-0.539, -8.399, 16.299], [1.873, -6.099, 16.306], [-4.542, -16.132, 16.315], [-2.099, -13.779, 16.317], [0.367, -11.472, 16.277], [2.805, -9.191, 16.303], [-5.792, -8.145, 14.745], [-3.354, -5.821, 14.734], [-0.912, -3.511, 14.712], [-9.124, -7.376, 14.712], [-4.902, -11.219, 14.777], [-2.455, -8.896, 14.746], [-0.016, -6.59, 14.732], [-8.245, -10.456, 14.739], [-4.012, -14.297, 14.776], [-1.564, -11.974, 14.751], [0.892, -9.662, 14.728], [-7.347, -13.528, 14.762], [-6.677, -5.057, 14.745], [-4.246, -2.73, 14.739], [1.775, -12.75, 14.708], [-6.446, -16.612, 14.734], [-7.207, -6.868, 13.181], [-4.78, -4.546, 13.186], [-2.345, -2.235, 13.165], [0.13, 0.078, 13.165], [-6.326, -9.962, 13.201], [-3.888, -7.638, 13.188], [-1.45, -5.327, 13.172], [1.008, -3.024, 13.166], [-5.437, -13.029, 13.222], [-3.005, -10.714, 13.207], [-0.553, -8.402, 13.183], [1.902, -6.103, 13.192], [-4.537, -16.102, 13.2], [-2.119, -13.787, 13.204], [0.334, -11.473, 13.176], [2.804, -9.166, 13.19], [-5.413, -6.422, 10.119], [-2.966, -4.11, 10.119], [-0.519, -1.798, 10.119], [-8.75, -5.651, 10.119], [-4.523, -9.504, 10.119], [-2.076, -7.193, 10.119], [0.371, -4.881, 10.119], [-7.86, -8.734, 10.119], [-3.634, -12.587, 10.119], [-1.186, -10.275, 10.119], [1.261, -7.963, 10.119], [-6.97, -11.816, 10.119], [-2.744, -15.67, 10.119], [-0.297, -13.358, 10.119], [2.15, -11.046, 10.119], [-6.081, -14.899, 10.119], [-5.932, -8.22, 8.564], [-3.485, -5.908, 8.564], [-1.038, -3.596, 8.564], [-9.269, -7.45, 8.564], [-5.042, -11.303, 8.564], [-2.595, -8.991, 8.564], [-0.148, -6.679, 8.564], [-8.38, -10.532, 8.564], [-4.153, -14.385, 8.564], [-1.706, -12.073, 8.564], [0.742, -9.761, 8.564], [-7.49, -13.615, 8.564], [-6.822, -5.138, 8.564], [-4.375, -2.826, 8.564], [1.631, -12.844, 8.564], [-6.6, -16.697, 8.564], [-5.413, -6.422, 7.0], [-2.966, -4.11, 7.0], [-0.519, -1.798, 7.0], [-8.75, -5.651, 7.0], [-4.523, -9.504, 7.0], [-2.076, -7.193, 7.0], [0.371, -4.881, 7.0], [-7.86, -8.734, 7.0], [-3.634, -12.587, 7.0], [-1.186, -10.275, 7.0], [1.261, -7.963, 7.0], [-6.97, -11.816, 7.0], [-2.744, -15.67, 7.0], [-0.297, -13.358, 7.0], [2.15, -11.046, 7.0], [-6.081, -14.899, 7.0]]}, "structure_after_dft": {"cell_A": [[-10.678, -6.165, 0.0], [3.559, -12.33, 0.0], [0.0, 0.0, 28.019]], "symbols": ["As", "As", "As", "As", "As", "As", "As", "As", "As", "As", "As", "As", "As", "As", "As", "As", "As", "As", "As", "As", "As", "As", "As", "As", "As", "As", "As", "As", "S", "S", "S", "S", "S", "S", "S", "S", "S", "S", "S", "S", "S", "S", "S", "S", "Nb", "Nb", "Nb", "Nb", "Nb", "Nb", "Nb", "Nb", "Nb", "Nb", "Nb", "Nb", "Nb", "Nb", "Nb", "Nb", "S", "S", "S", "S", "S", "S", "S", "S", "S", "S", "S", "S", "S", "S", "S", "S", "S", "S", "S", "S", "S", "S", "S", "S", "S", "S", "S", "S", "S", "S", "S", "S", "Nb", "Nb", "Nb", "Nb", "Nb", "Nb", "Nb", "Nb", "Nb", "Nb", "Nb", "Nb", "Nb", "Nb", "Nb", "Nb", "S", "S", "S", "S", "S", "S", "S", "S", "S", "S", "S", "S", "S", "S", "S", "S"], "positions_A": [[-12.632, -27.317, 19.44], [-10.854, -26.335, 20.844], [-14.41, -24.26, 19.503], [-12.62, -23.25, 20.873], [-16.21, -21.207, 19.407], [-14.434, -20.164, 20.773], [-10.844, -24.272, 19.486], [-9.058, -23.278, 20.879], [-12.614, -21.218, 19.472], [-10.872, -20.18, 20.887], [-14.407, -18.115, 19.39], [-12.673, -17.082, 20.813], [-7.304, -24.27, 19.452], [-5.493, -23.26, 20.8], [-9.059, -21.198, 19.552], [-7.283, -20.161, 20.922], [-10.859, -18.131, 19.509], [-9.106, -17.052, 20.872], [-12.653, -15.022, 19.442], [-10.874, -14.0, 20.819], [-5.512, -21.153, 19.512], [-3.708, -20.153, 20.867], [-7.311, -18.11, 19.547], [-5.514, -17.042, 20.858], [-9.116, -15.039, 19.435], [-7.312, -13.977, 20.75], [-7.301, -11.925, 19.37], [-5.516, -10.919, 20.751], [-7.235, -6.886, 16.241], [-4.786, -4.548, 16.253], [-2.343, -2.224, 16.222], [0.121, 0.058, 16.216], [-6.351, -9.956, 16.259], [-3.895, -7.635, 16.258], [-1.469, -5.316, 16.243], [0.975, -3.021, 16.226], [-5.439, -13.03, 16.281], [-2.98, -10.698, 16.256], [-0.543, -8.4, 16.249], [1.874, -6.103, 16.259], [-4.542, -16.128, 16.259], [-2.096, -13.778, 16.259], [0.362, -11.47, 16.225], [2.804, -9.189, 16.251], [-5.792, -8.136, 14.692], [-3.364, -5.823, 14.686], [-0.918, -3.508, 14.676], [-9.128, -7.371, 14.672], [-4.893, -11.212, 14.72], [-2.456, -8.882, 14.69], [-0.024, -6.578, 14.692], [-8.246, -10.447, 14.703], [-4.003, -14.301, 14.72], [-1.559, -11.975, 14.695], [0.893, -9.651, 14.682], [-7.342, -13.522, 14.718], [-6.678, -5.064, 14.69], [-4.247, -2.739, 14.69], [1.773, -12.751, 14.667], [-6.442, -16.609, 14.687], [-7.225, -6.875, 13.124], [-4.79, -4.552, 13.13], [-2.351, -2.238, 13.116], [0.12, 0.075, 13.114], [-6.342, -9.964, 13.149], [-3.902, -7.643, 13.131], [-1.462, -5.33, 13.126], [0.994, -3.026, 13.122], [-5.444, -13.031, 13.166], [-3.008, -10.714, 13.148], [-0.557, -8.404, 13.133], [1.892, -6.106, 13.15], [-4.546, -16.107, 13.142], [-2.121, -13.791, 13.144], [0.333, -11.474, 13.123], [2.799, -9.17, 13.14], [-5.413, -6.422, 10.21], [-2.966, -4.11, 10.21], [-0.519, -1.798, 10.21], [-8.75, -5.651, 10.21], [-4.523, -9.504, 10.21], [-2.076, -7.193, 10.21], [0.371, -4.881, 10.21], [-7.86, -8.734, 10.21], [-3.634, -12.587, 10.21], [-1.186, -10.275, 10.21], [1.261, -7.963, 10.21], [-6.97, -11.816, 10.21], [-2.744, -15.67, 10.21], [-0.297, -13.358, 10.21], [2.15, -11.046, 10.21], [-6.081, -14.899, 10.21], [-5.932, -8.22, 8.659], [-3.485, -5.908, 8.659], [-1.038, -3.596, 8.659], [-9.269, -7.45, 8.659], [-5.042, -11.303, 8.659], [-2.595, -8.991, 8.659], [-0.148, -6.679, 8.659], [-8.38, -10.532, 8.659], [-4.153, -14.385, 8.659], [-1.706, -12.073, 8.659], [0.742, -9.761, 8.659], [-7.49, -13.615, 8.659], [-6.822, -5.138, 8.659], [-4.375, -2.826, 8.659], [1.631, -12.844, 8.659], [-6.6, -16.697, 8.659], [-5.413, -6.422, 7.094], [-2.966, -4.11, 7.094], [-0.519, -1.798, 7.094], [-8.75, -5.651, 7.094], [-4.523, -9.504, 7.094], [-2.076, -7.193, 7.094], [0.371, -4.881, 7.094], [-7.86, -8.734, 7.094], [-3.634, -12.587, 7.094], [-1.186, -10.275, 7.094], [1.261, -7.963, 7.094], [-6.97, -11.816, 7.094], [-2.744, -15.67, 7.094], [-0.297, -13.358, 7.094], [2.15, -11.046, 7.094], [-6.081, -14.899, 7.094]]}}], "run_times": ["starting structure from the learned potential PET-MAD (124 atoms): 42 s on 16 vCPUs (AMD EPYC).", "r²SCAN+rVV10 relaxation in our DFT code (124 atoms): 1,267 s on 60 vCPUs (Intel Xeon).", "r²SCAN+rVV10 single point in our DFT code (124 atoms): 209 s on 60 vCPUs (AMD EPYC).", "r²SCAN+rVV10 single points on the whole and its two parts in our DFT code (124 atoms): 414 s on 60 vCPUs (Intel Xeon)."]}